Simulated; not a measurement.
{"material": "amorphous SiO₂/largely crystalline HfO₂ with an oxide layer of Y, at 10.9×10¹⁴ cations/cm²", "family": "thinner and thicker dipole layers between amorphous silica and largely crystalline hafnia", "design": {"dopant": "Y", "codopant": null, "share": 50, "cations": 12}, "added_cations_1e14_per_cm2": {"Y": 10.88}, "method": "Learned potentials made this structure. NEP89 quenched the two films, and PET-MAD relaxed them, and then, with every mass set to 25 u, melted the middle of the stack at 5000 K, held it at 3200 K for 4.5 ps, cooled it to 1400 K in 9 ps and then to 100 K, and relaxed it. r²SCAN at 500 eV (PAW, Γ point, dipole correction) then relaxed it for up to 12 steps, towards 0.12 eV/Å. Atoms tagged 0 stayed where the potentials put them, and those tagged 2 moved as one body. The undoped stacks' and crystalline oxides' values were calculated beforehand in the DFT code, with the same PAW files. A threshold shift is the vacuum step of a blank, which is the same stack with a layer of HfO₂, less this stack's. The blank's layer has as many cations as this one. What HSE06 adds to the blank is taken from a blank with eight. No cell was tested for whether bonds still join the silica to the hafnia.", "check_against_measurements": "At this dose the method failed its check. With La, Al and Y, mean shifts from the blank were 0.37 V off, where predicting no shift gives 0.29, though the three came out in the measured order. From the stack with no layer, which wasn't the check's zero, they were 0.20 V off. The measured values were interpolated or scaled from other doses, and the other elements and quantities are unchecked at this one. Measured with Y alone, in other stacks: −0.14 V for 0.1 nm of its oxide, and −0.22 V for 0.7 nm (Zheng et al., IEEE Transactions on Electron Devices, 2022).", "limits": "There is no silicon channel, gate metal or fixed charge, and the layer was put at the interface by hand. The potentials have no explicit long-range electrostatics. PET-MAD's energies favour large dipoles more than r²SCAN's do, so it probably exaggerates differences between layers. The slab's free faces can set its gap. The melt's height is fixed by an assumed volume for each oxide, which the added thickness mostly repeats.", "note": "This is one small glass. Its step scatters from glass to glass by 0.6 to 1.2 V, depending on the layer, so only the mean of many is a prediction. A state's shares are as the DFT code divides it among the atoms, and another division would give other shares.", "zero_of_the_shifts": "The blank only adds HfO₂ to HfO₂, which should shift nothing, yet its vacuum step lies 0.41 ± 0.05 V from that of the stack with no layer, for an unknown cause. So the zero of these shifts is unsure by about that much, and those from the blank were mostly more negative than the measured ones.", "threshold_shift_of_all_cells_V": {"mean": -0.667, "standard_error": 0.079, "cells": 128, "mean_from_the_stack_with_no_layer": -0.257}, "r2SCAN": {"vacuum_step_hafnia_less_silica_eV": -1.242, "slab_gap_eV": 4.171, "highest_filled_state_shares": {"O": 0.95, "Si": 0.0, "Hf": 0.02, "Y": 0.02}, "lowest_empty_state_shares": {"O": 0.39, "Si": 0.0, "Hf": 0.61, "Y": 0.0}, "threshold_shift_V": -0.534, "largest_force_left_eV_per_angstrom": 0.11, "dopants": {"Y": {"effective_coordination_number": 5.31, "oxygen_bond_angstrom": 2.261, "share_of_its_oxygens_on_Si": 0.38, "share_of_its_oxygens_on_Hf": 0.54}}, "Si_O_Si_bridges": 40, "oxygens_on_one_Si": 16, "O_O_bonds": 0}, "structure_from_the_learned_potentials": {"cell_angstrom": [10.5, 10.5, 31.0], "elements": "O Si O Si O O O O O O Si O Si O O O O Si O Si O O O Si O O Si O O O O Si Si Si O O Si O Si O O O O O O O Si Si Si O Si O Si Si O Si O O O O Si O Si Si O O O O O O Si O O Hf O O O O O O O Hf O O Hf O O Hf Hf Hf Hf O O O O O Hf O O O O O Hf O Hf Hf Hf O Hf O Hf Hf O O O Hf O Hf Hf O O O O Hf O O O O O O Hf O O Hf O O Hf O O Hf Hf O O O O Y Y Y O Y Y Y Y O Y O O O O O O O Y Y Y O O O O O Y O O O", "tags": "100011000101101101011011100110011111000111001110001001111000010000000100112112122211122211122211212112212121122112112112212212222112221121122211111111111111111111111111111111", "positions_angstrom": [[1.525, 3.1, 10.462], [8.499, 0.38, 6.705], [6.005, 5.307, 8.297], [9.253, 5.872, 7.24], [9.272, 4.601, 14.952], [6.737, 3.869, 10.45], [2.183, 1.842, 8.486], [8.112, 10.235, 8.148], [0.698, 2.908, 6.565], [2.881, 7.437, 12.636], [9.8, 2.844, 7.412], [8.214, 7.073, 10.988], [1.01, 1.813, 9.604], [5.594, 0.103, 7.679], [2.765, 3.092, 15.038], [5.944, 3.776, 15.407], [1.512, 9.627, 8.154], [6.334, 0.678, 11.94], [10.091, 1.973, 8.749], [8.303, 7.929, 9.625], [4.194, 3.972, 9.836], [7.318, 10.379, 5.693], [6.334, 0.658, 10.251], [2.893, 3.992, 10.831], [7.766, 0.323, 12.528], [7.854, 5.862, 6.408], [1.434, 7.113, 6.391], [10.284, 9.427, 12.434], [0.87, 7.872, 10.921], [1.994, 0.681, 6.125], [9.397, 4.352, 7.779], [2.391, 7.202, 11.143], [0.162, 9.458, 10.867], [9.948, 6.0, 15.49], [0.105, 5.098, 12.82], [5.108, 10.41, 12.698], [5.011, 2.874, 6.49], [5.503, 6.865, 6.19], [4.252, 7.87, 6.198], [6.866, 8.71, 9.344], [3.102, 8.161, 10.028], [0.859, 0.414, 10.499], [9.069, 6.907, 8.504], [4.816, 9.271, 5.482], [9.438, 9.12, 9.903], [2.386, 5.59, 10.867], [6.816, 3.69, 12.09], [2.5, 8.381, 8.546], [2.096, 2.129, 6.881], [8.59, 2.023, 6.683], [5.679, 5.184, 14.56], [5.71, 4.23, 5.909], [5.738, 3.947, 9.173], [9.67, 3.924, 13.486], [10.416, 2.537, 13.721], [6.548, 3.362, 16.893], [2.921, 10.175, 14.465], [1.685, 7.072, 8.01], [0.053, 6.23, 6.272], [9.991, 10.393, 6.399], [1.025, 9.971, 6.624], [3.249, 3.484, 12.322], [6.66, 10.376, 8.86], [6.28, 5.552, 6.696], [3.852, 8.416, 7.664], [5.303, 1.534, 5.608], [3.381, 3.003, 6.456], [5.571, 2.79, 8.035], [1.128, 8.597, 5.796], [1.069, 5.993, 15.45], [5.718, 0.02, 6.056], [2.946, 6.941, 5.705], [8.213, 2.49, 21.312], [5.278, 7.387, 16.906], [6.378, 9.255, 23.698], [7.092, 7.413, 17.872], [1.074, 5.292, 21.875], [6.375, 4.008, 23.7], [1.366, 4.296, 17.701], [8.128, 3.682, 25.51], [8.128, 8.933, 25.511], [4.626, 5.122, 23.993], [3.229, 8.334, 20.747], [1.13, 0.088, 21.791], [9.943, 1.443, 21.195], [9.876, 9.256, 23.695], [1.134, 1.24, 25.458], [8.126, 10.371, 23.985], [0.941, 3.892, 19.628], [4.632, 9.586, 20.113], [6.486, 1.609, 21.398], [9.88, 1.281, 23.504], [4.628, 1.24, 25.457], [2.874, 4.009, 23.7], [2.922, 0.178, 19.639], [6.354, 6.446, 15.345], [4.628, 10.37, 23.986], [4.714, 0.239, 21.833], [1.125, 3.68, 25.518], [2.625, 5.558, 19.729], [9.476, 6.499, 16.985], [6.377, 6.532, 23.508], [2.876, 7.786, 25.09], [8.11, 9.868, 17.984], [2.876, 2.533, 25.085], [4.533, 4.42, 19.482], [9.877, 2.535, 25.086], [0.996, 2.714, 21.373], [8.206, 5.893, 18.532], [1.122, 8.933, 25.512], [1.127, 5.12, 23.993], [9.872, 6.363, 21.389], [6.186, 8.371, 20.722], [2.879, 1.286, 23.498], [8.52, 7.452, 20.24], [2.644, 6.579, 21.409], [4.622, 3.68, 25.514], [6.458, 6.498, 21.353], [1.353, 9.381, 20.042], [9.88, 4.005, 23.699], [8.12, 1.243, 25.455], [2.916, 3.06, 19.438], [1.133, 6.492, 25.462], [1.126, 10.372, 23.985], [9.952, 10.256, 19.777], [2.881, 6.536, 23.506], [2.875, 9.26, 23.703], [9.876, 6.532, 23.508], [8.129, 6.492, 25.464], [8.103, 5.49, 21.948], [7.971, 9.41, 19.959], [6.375, 1.282, 23.499], [4.628, 8.929, 25.511], [6.378, 7.784, 25.09], [1.285, 0.984, 17.127], [6.444, 5.386, 19.714], [9.877, 7.788, 25.087], [4.58, 5.677, 21.651], [6.336, 0.373, 19.694], [6.375, 2.534, 25.083], [8.129, 5.122, 23.991], [4.627, 6.489, 25.468], [4.22, 1.036, 16.356], [5.249, 3.25, 17.929], [7.602, 4.44, 17.433], [2.124, 6.401, 17.452], [4.196, 8.592, 13.936], [3.916, 1.582, 14.046], [8.116, 10.429, 21.74], [2.963, 1.732, 21.278], [2.755, 2.621, 17.131], [6.053, 0.258, 17.268], [9.63, 1.004, 17.523], [9.343, 7.223, 14.557], [2.286, 4.807, 13.854], [4.149, 5.628, 14.446], [4.709, 9.1, 18.131], [9.306, 10.299, 15.609], [10.145, 2.373, 19.262], [5.071, 2.936, 20.936], [1.547, 8.457, 18.233], [6.02, 2.277, 12.398], [9.538, 0.568, 13.65], [2.71, 9.853, 16.735], [8.232, 8.446, 16.119], [6.118, 9.085, 15.777], [8.375, 3.622, 12.522], [0.819, 7.745, 21.123], [9.907, 5.296, 19.665], [6.198, 4.871, 13.017], [9.73, 7.104, 12.411], [7.374, 1.958, 16.827], [3.478, 7.85, 16.019], [4.322, 5.876, 17.851]]}, "structure_after_r2SCAN": {"cell_angstrom": [10.5, 10.5, 31.0], "elements": "O Si O Si O O O O O O Si O Si O O O O Si O Si O O O Si O O Si O O O O Si Si Si O O Si O Si O O O O O O O Si Si Si O Si O Si Si O Si O O O O Si O Si Si O O O O O O Si O O Hf O O O O O O O Hf O O Hf O O Hf Hf Hf Hf O O O O O Hf O O O O O Hf O Hf Hf Hf O Hf O Hf Hf O O O Hf O Hf Hf O O O O Hf O O O O O O Hf O O Hf O O Hf O O Hf Hf O O O O Y Y Y O Y Y Y Y O Y O O O O O O O Y Y Y O O O O O Y O O O", "tags": "100011000101101101011011100110011111000111001110001001111000010000000100112112122211122211122211212112212121122112112112212212222112221121122211111111111111111111111111111111", "positions_angstrom": [[1.515, 3.129, 10.428], [8.499, 0.38, 6.705], [6.005, 5.307, 8.297], [9.253, 5.872, 7.24], [9.223, 4.706, 14.792], [6.792, 3.864, 10.38], [2.183, 1.842, 8.486], [8.112, 10.235, 8.148], [0.698, 2.908, 6.565], [2.578, 7.487, 12.584], [9.8, 2.844, 7.412], [8.087, 7.031, 10.913], [1.004, 1.83, 9.589], [5.594, 0.103, 7.679], [2.728, 3.484, 14.879], [5.791, 4.012, 15.164], [1.512, 9.627, 8.154], [6.276, 0.777, 11.876], [10.091, 1.973, 8.749], [8.224, 7.916, 9.584], [4.195, 3.993, 9.818], [7.318, 10.379, 5.693], [6.325, 0.722, 10.196], [2.874, 4.036, 10.771], [7.689, 0.35, 12.461], [7.854, 5.862, 6.408], [1.434, 7.113, 6.391], [10.302, 9.394, 12.346], [0.819, 7.904, 10.665], [1.994, 0.681, 6.125], [9.397, 4.352, 7.779], [2.297, 7.236, 11.047], [0.118, 9.468, 10.774], [9.804, 6.163, 15.269], [0.102, 5.129, 12.66], [4.974, 10.572, 12.533], [5.011, 2.874, 6.49], [5.503, 6.865, 6.19], [4.252, 7.87, 6.198], [6.801, 8.717, 9.306], [3.133, 8.183, 10.023], [0.823, 0.431, 10.462], [9.069, 6.907, 8.504], [4.816, 9.271, 5.482], [9.323, 9.126, 9.914], [2.364, 5.63, 10.781], [6.856, 3.747, 12.017], [2.5, 8.381, 8.546], [2.096, 2.129, 6.881], [8.59, 2.023, 6.683], [5.706, 5.432, 14.322], [5.71, 4.23, 5.909], [5.738, 3.947, 9.173], [9.699, 3.968, 13.384], [10.442, 2.591, 13.671], [6.358, 3.576, 16.649], [2.692, 10.451, 14.169], [1.685, 7.072, 8.01], [0.053, 6.23, 6.272], [9.991, 10.393, 6.399], [1.025, 9.971, 6.624], [3.221, 3.596, 12.273], [6.66, 10.376, 8.86], [6.28, 5.552, 6.696], [3.852, 8.416, 7.664], [5.303, 1.534, 5.608], [3.381, 3.003, 6.456], [5.571, 2.79, 8.035], [1.128, 8.597, 5.796], [0.921, 6.244, 15.187], [5.718, 0.02, 6.056], [2.946, 6.941, 5.705], [7.946, 2.775, 20.897], [5.057, 7.595, 16.564], [6.116, 9.579, 23.316], [6.848, 7.671, 17.565], [0.823, 5.6, 21.495], [6.113, 4.332, 23.317], [1.108, 4.563, 17.386], [7.866, 4.006, 25.128], [7.866, 9.258, 25.129], [4.364, 5.447, 23.611], [2.963, 8.656, 20.384], [0.881, 0.395, 21.406], [9.676, 1.738, 20.81], [9.614, 9.58, 23.312], [0.872, 1.564, 25.076], [7.864, 10.695, 23.602], [0.677, 4.191, 19.306], [4.37, 9.882, 19.729], [6.228, 1.887, 21.01], [9.618, 1.606, 23.121], [4.366, 1.564, 25.075], [2.612, 4.334, 23.318], [2.675, 0.482, 19.223], [6.414, 6.632, 15.163], [4.366, 10.694, 23.603], [4.452, 0.531, 21.453], [0.863, 4.004, 25.136], [2.378, 5.879, 19.363], [9.284, 6.719, 16.72], [6.115, 6.857, 23.126], [2.614, 8.11, 24.707], [7.838, 10.077, 17.615], [2.614, 2.857, 24.703], [4.3, 4.707, 19.165], [9.615, 2.86, 24.704], [0.722, 3.012, 21.039], [7.956, 6.144, 18.224], [0.86, 9.257, 25.13], [0.865, 5.445, 23.61], [9.619, 6.676, 21.029], [5.911, 8.666, 20.353], [2.617, 1.61, 23.115], [8.235, 7.737, 19.916], [2.383, 6.897, 21.034], [4.361, 4.004, 25.131], [6.212, 6.805, 20.987], [1.098, 9.683, 19.674], [9.618, 4.329, 23.316], [7.858, 1.567, 25.073], [2.663, 3.375, 19.132], [0.871, 6.817, 25.079], [0.864, 10.696, 23.602], [9.683, 10.536, 19.394], [2.619, 6.86, 23.123], [2.613, 9.585, 23.321], [9.614, 6.856, 23.126], [7.867, 6.816, 25.081], [7.85, 5.788, 21.579], [7.694, 9.683, 19.583], [6.113, 1.607, 23.117], [4.366, 9.254, 25.129], [6.116, 8.108, 24.708], [1.03, 1.218, 16.779], [6.192, 5.666, 19.375], [9.615, 8.112, 24.705], [4.322, 5.988, 21.275], [6.077, 0.648, 19.303], [6.113, 2.859, 24.701], [7.867, 5.446, 23.608], [4.365, 6.814, 25.085], [3.98, 1.277, 16.091], [5.06, 3.501, 17.669], [7.44, 4.625, 17.189], [1.91, 6.677, 17.175], [3.985, 8.852, 13.689], [3.731, 1.874, 13.835], [7.857, 10.723, 21.366], [2.696, 2.017, 20.91], [2.487, 2.853, 16.888], [5.831, 0.451, 16.884], [9.389, 1.214, 17.192], [9.16, 7.313, 14.281], [2.298, 5.176, 13.672], [4.23, 6.023, 14.116], [4.489, 9.311, 17.771], [9.146, 10.401, 15.34], [9.928, 2.64, 18.901], [4.816, 3.221, 20.61], [1.298, 8.734, 17.896], [6.0, 2.38, 12.343], [9.553, 0.637, 13.439], [2.465, 10.105, 16.421], [7.98, 8.578, 15.754], [5.836, 9.258, 15.378], [8.405, 3.588, 12.442], [0.562, 8.052, 20.752], [9.65, 5.584, 19.336], [6.284, 5.022, 12.828], [9.689, 7.107, 12.225], [7.155, 2.162, 16.538], [3.232, 8.08, 15.723], [4.103, 6.096, 17.503]]}, "run_times": ["melt and quench of 2 cells with the learned potential PET-MAD, 64 runs (174 atoms): 2,222 to 5,512 s each on 4 vCPUs (AMD EPYC, Intel Xeon).", "r²SCAN relaxation, 128 runs (174 atoms): 111 to 937 s each on 16 vCPUs (AMD EPYC, Intel Xeon).", "HSE06 single point, 4 runs (174 atoms): 446 to 554 s each on 16 vCPUs (AMD EPYC)."]}